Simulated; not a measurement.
{"formula": "Rh2NiSn", "space_group": "I4/mmm", "property": "electric field gradients and quadrupole couplings", "method": {"name": "r²SCAN", "program": "our DFT code", "known_error": "In our tests on 74 crystals, none a known magnet or with a U, 83 quadrupole couplings lay typically 10% from the measured ones, but small ones can be far off, and in four salts with nearly degenerate d orbitals Fe's Mössbauer splittings were mostly 1.6 to 3 times too large."}, "notes": ["The gradients are for atoms at rest. Vzz is the tensor's principal value of largest size. A coupling is the size of eQVzz/h, for the isotope's tabulated quadrupole moment Q (Stone, IAEA, INDC(NDS)-0833, 2021).", "Spin–orbit coupling is left out, which can move the gradients at and beside Sn. In our tests it moved some heavy elements' by next to nothing, and Bi's in Bi₂Se₃ by over half.", "The gradient at Ni is less sure than the known error says. In our repeats of gradients over 0.3 × 10²¹ V/m² that passed our other checks, our DFT code's and VASP's sizes differed by over a quarter at 17 of 48 sites of Ni and 12 of 44 of Ir, against 4% of all others.", "The gradients are those of the magnetic state, whose order, uneven filling of the orbitals or slight distortion can give a site a gradient or an asymmetry that the structure's symmetry forbids. Where it makes a site's atoms differ, the largest is given. An NQR line leaves out the hyperfine field of that order, which would split it.", "The remaining notes are on the crystal's structure and ground state.", "r²SCAN can give a metal moments that are too large, or that the real one lacks, and can choose the wrong order."], "caution": "Some of these results are doubtful; see the notes after them.", "structure": {"cell": {"a": 4.082, "c": 6.947}, "sites": [["Rh", "4d", 0, 0.5, 0.25], ["Ni", "2a", 0, 0, 0], ["Sn", "2b", 0, 0, 0.5]], "relaxed_in": "r²SCAN", "starting_structure": "a guess, made by putting other elements into another crystal's structure, and relaxing or resizing it with learned potentials"}, "values": {"sites": {"Rh": {"Vzz_1e21_V_per_m2": 3.37, "asymmetry": 0.0}, "Ni": {"Vzz_1e21_V_per_m2": 4.74, "asymmetry": 0.0, "Vzz_axis": "along c", "isotope": "61Ni", "quadrupole_coupling_size_MHz": 18.6, "highest_NQR_line_MHz": 9.29}, "Sn": {"Vzz_1e21_V_per_m2": -4.16, "asymmetry": 0.0}}}, "ground_state": {"method": "r²SCAN", "program": "our DFT code", "energy_above_hull_meV_per_atom": 0, "magnetic_order": "ferromagnetic"}, "notes_on_the_results": {"notes": ["By Löwdin's projections, Ni's d orbitals hold 8.71 electrons, and dxy + dx²−y² − (dxz + dyz)/2 − dz² is +0.18, with z along the axis of Vzz. These counts move charge from anions to cations, so they compare only between sites with like neighbours, and to about 0.03 electron. A positive imbalance makes Vzz more positive, but uneven p orbitals, which aren't counted, often outweigh it.", "At Rh and Sn, a coarser mesh of k-points may change the gradient by up to a quarter, or by 0.04 × 10²¹ V/m² where it is small."]}, "run_times": {"this_property": ["Our DFT code, r²SCAN single point with electric field gradients, 2 runs (4 atoms, spin-polarised): 39 s (6,400 k-points) and 80 s (18,000 k-points) on 16 vCPUs (AMD EPYC).", "Our DFT code, r²SCAN single point (4 atoms, 3,888 k-points, spin-polarised): 94 s on 4 vCPUs (AMD EPYC).", "Together these used 38 vCPU-minutes."]}}